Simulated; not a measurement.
{"formula": "BiSbTeSe2", "space_group": "R3m", "property": "relaxed structure and ground state", "method": {"name": "revPBE+D3", "program": "dft", "in_general": "The crystal is relaxed with density functional theory in a plane-wave PAW code, using revPBE+D3, with spin. That is revPBE, a GGA functional, with the D3(BJ) correction for dispersion forces. DFT starts from a learned potential's guess (PET-MAD or PET-OMat) where that lies near the starting structure, and from the starting structure too where the guess goes far. A few collinear magnetic orders are tried wherever a moment survives, and the relaxation keeps the starting symmetry unless such an order lowers it. All this is at 0 K, for perfectly ordered crystals, without zero-point energy, spin–orbit coupling or a Hubbard U.", "caveats": ["Spin–orbit coupling, which is left out, may narrow or close this gap. In our tests on 266 insulators with bismuth, pooled over methods from PBE and r²SCAN to hybrids and G₀W₀, it took 0.45 eV off the gap in the median, and up to 1.7.", "The real crystal has Bi and Sb mixed on one site, and Te and Se on another. This is an ordered model of it, with one element in each plane."]}, "values": {"volume_Å3_per_atom": 28.22, "density_g_per_cm3": 7.25, "formation_energy_eV_per_atom": -0.303, "band_gap_eV": 0.31, "least_direct_gap_eV": 0.31, "magnetic_order": "none"}, "structure": {"cell": {"a": 4.138, "c": 28.536}, "sites": [["Bi", "3a", 0, 0, 0], ["Sb", "3a", 0, 0, 0.2044], ["Te", "3a", 0, 0, 0.8101], ["Se", "3a", 0, 0, 0.389], ["Se", "3a", 0, 0, 0.6017]], "relaxed_in": "revPBE+D3", "starting_structure": "a calculated one, made by putting other elements into a structure from the Materials Project or the Crystallography Open Database and relaxing it with the learned potential PET-OMat", "before_relaxation": {"space_group": "R3m", "cell": {"a": 4.245, "c": 30.611}, "sites": [["Bi", "3a", 0, 0, 0], ["Sb", "3a", 0, 0, 0.2125], ["Te", "3a", 0, 0, 0.8232], ["Se", "3a", 0, 0, 0.3838], ["Se", "3a", 0, 0, 0.6046]]}}, "notes_on_the_results": {"notes": ["Relaxed BiSbTeSe₂: space group R3m, 5 atoms in the primitive cell, 28.22 Å³ per atom, 7.25 g/cm³", "Neighbours: Bi has 6 Se (3 at 2.87 and 3 at 3.02 Å) [BiSe₆ octahedron]. Sb has 3 Te at 2.96 Å and 3 Se at 3.01 Å [SbTe₃Se₃ octahedron]. Te has 3 Sb at 2.96 Å. Se1 has 3 Bi at 2.87 Å. Se2 has 3 Sb at 3.01 Å and 3 Bi at 3.02 Å.", "The strongest bonds, judged by their lengths, form layers, and the shortest contact between those is Te–Se at 3.46 Å.", "Formation energy: −0.303 eV per atom, from rhombohedral Bi (space group R-3m), rhombohedral Sb (space group R-3m), trigonal Te (space group P3_121) and trigonal Se (space group P3_121).", "Magnetism: no moments survive from a start with parallel spins.", "Band gap (revPBE+D3): 0.31 eV, direct, at a point near k = (0.01, 0.01, 0). Spin–orbit coupling, which is left out, may narrow or close this gap. In our tests on 266 insulators with bismuth, pooled over methods from PBE and r²SCAN to hybrids and G₀W₀, it took 0.45 eV off the gap in the median, and up to 1.7. Here k is in the reciprocal axes of the conventional cell."]}, "run_times": {"this_calculation": ["revPBE+D3 single point, 3 runs (5 atoms, 100 k-points): from 4 s (light settings) to 8 s (spin-polarised) on 4 vCPUs (AMD EPYC), summing to 17 s.", "revPBE+D3 relaxation, 2 runs (5 atoms): 17 s (338 k-points, 6 steps) and 18 s (121 k-points, 8 steps) on 4 vCPUs (AMD EPYC).", "revPBE+D3 single point with band energies, 4 runs (5 atoms, 200 k-points): from 7 s (bands at 1 k-point) to 12 s (bands at 104 k-points) on 4 vCPUs (AMD EPYC), summing to 37 s.", "s-dftd3, D3 dispersion energies at several volumes (5 atoms): 1 s on 4 vCPUs (Intel Xeon).", "Together these used 6.0 vCPU-minutes."]}}